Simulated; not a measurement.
{"formula": "Zn2GeSiN4", "space_group": "I-4", "property": "elastic stiffness", "method": {"name": "r²SCAN, from the stresses under strains of about 1% with the atoms relaxed, at 0 K", "program": "dft", "known_error": "In our tests of r²SCAN on semiconductors and insulators without moments, the bulk modulus was typically 6% from the measured one (167 crystals), and the shear modulus 4%, mostly too high (57)."}, "notes": ["The constants are the independent ones, in Voigt's notation, with x along a and y in the plane of a and b.", "The first three moduli are a polycrystal's, as Hill's means of Reuss's and Voigt's bounds, and they give the sound speeds and the Debye temperature. The hydrostatic bulk modulus is a single crystal's, in the limit of zero pressure. The minimum conductivity is Cahill's estimate of what vibrations alone would carry in the same solid fully disordered, at high temperature, and isn't the crystal's.", "An elastically stable crystal can still have unstable vibrations.", "The remaining notes are on the crystal's structure and ground state.", "The gap in r²SCAN is typically 20 to 30% too narrow, by our tests."], "values": {"bulk_modulus_GPa": 202, "shear_modulus_GPa": 115, "young_modulus_GPa": 289, "poisson_ratio": 0.26, "elastically_stable": true, "elastic_constants_GPa": {"C11": 300, "C12": 144, "C13": 161, "C33": 287, "C44": 165, "C66": 152, "C16": 1.4}, "density_g_per_cm3": 5.55, "hydrostatic_bulk_modulus_GPa": 202, "bulk_modulus_bounds_GPa": [202, 202], "shear_modulus_bounds_GPa": [105, 124], "universal_anisotropy_index": 0.92, "bulk_over_shear_modulus": 1.76, "young_moduli_along_x_y_z_GPa": [196, 196, 170], "linear_compressibilities_along_x_y_z_per_TPa": [1.67, 1.67, 1.61], "longitudinal_sound_speed_km_per_s": 8.0, "transverse_sound_speed_km_per_s": 4.55, "mean_sound_speed_km_per_s": 5.05, "debye_temperature_K": 682, "minimum_lattice_thermal_conductivity_W_per_m_K": 2.0}, "structure": {"cell": {"a": 4.496, "c": 8.515}, "sites": [["Zn", "2a", 0, 0, 0], ["Zn", "2c", 0, 0.5, 0.25], ["Ge", "2b", 0, 0, 0.5], ["Si", "2d", 0, 0.5, 0.75], ["N", "8g", 0.2059, 0.2607, 0.6299]], "relaxed_in": "r²SCAN", "starting_structure": "a calculated one from the Open Quantum Materials Database"}, "ground_state": {"method": "r²SCAN", "program": "dft", "energy_above_hull_meV_per_atom": 9, "magnetic_order": "none"}, "run_times": {"this_property": ["r²SCAN relaxation in a fixed cell for the elastic constants, 2 runs (8 atoms, 200 k-points, 4 steps): 18 to 23 s each on 4 vCPUs (AMD EPYC).", "r²SCAN relaxation in a fixed cell for the elastic constants, 2 runs (8 atoms, 200 k-points, 5 steps): 27 to 31 s each on 16 vCPUs.", "Together these used 18 vCPU-minutes."]}}